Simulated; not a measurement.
{"formula": "Rb6AuH3Cl2", "space_group": "C2/m", "property": "Mössbauer parameters", "of": {"nucleus": "197Au"}, "method": {"name": "r²SCAN+rVV10", "program": "dft", "known_error": "Those of linear gold(I) were 11 to 38% too small, and those of square-planar gold(III) up to 1.9 mm/s off, most of all where the measured one is near zero."}, "notes": ["Spin–orbit coupling is left out, which can move the gradients at and beside Au. In our tests it moved some heavy elements' by next to nothing, and Bi's in Bi₂Se₃ by over half.", "The line was fitted to shifts from −1.47 to +2.45 mm/s, so one outside that range may be further off.", "The remaining notes are on the crystal's structure and ground state.", "In our tests on compounds of Rh, Ir, Pd, Pt or Au with oxygen or a halogen, the gap in r²SCAN+rVV10 was typically 30 to 50% narrower than HSE06's, which may itself be too wide."], "structure": {"cell": {"a": 19.554, "b": 4.433, "c": 9.015, "beta": 103.79}, "sites": [["Rb", "4i", 0.1625, 0, 0.5957], ["Rb", "4i", 0.1751, 0, 0.0744], ["Rb", "4i", 0.495, 0, 0.2754], ["Au", "2a", 0, 0, 0], ["H", "2c", 0, 0, 0.5], ["H", "4i", 0.3327, 0, 0.1691], ["Cl", "4i", 0.3335, 0, 0.6653]], "relaxed_in": "r²SCAN+rVV10", "starting_structure": "a calculated one from the Alexandria database"}, "values": {"sites": {"Au": {"isomer_shift_mm_per_s": null, "quadrupole_splitting_mm_per_s": 0.33, "Vzz_1e21_V_per_m2": 2.93, "asymmetry": 0.67, "Vzz_axis": "at 59° to its shortest bond (to Rb)"}}}, "ground_state": {"method": "r²SCAN+rVV10", "program": "dft", "energy_above_hull_meV_per_atom": 37, "magnetic_order": "none"}, "notes_on_the_results": {"notes": ["The parameters are for atoms at rest. Velocities are for the γ ray of 77.3 keV. The splitting has the sign of eQVzz, for the ground level's tabulated quadrupole moment Q of +547 mb (Stone, IAEA, INDC(NDS)-0833, 2021).", "At Au the isomer shift comes out as +9.16 mm/s.", "By Löwdin's projections in the DFT code, Au's d orbitals hold 9.96 electrons, and dxy + dx²−y² − (dxz + dyz)/2 − dz² is 0.00, with z along the axis of Vzz. These counts move charge from anions to cations, so they compare only between sites with like neighbours, and to about 0.03 electron. A positive imbalance makes Vzz more positive, but uneven p orbitals, which aren't counted, often outweigh it.", "The isomer shift is against a source in Pt, from the density at the nucleus by a straight line that is fitted to the measured shifts of 12 sites. It misses those by nearly a fifth of their range, so the shift isn't given as a value."]}, "run_times": {"this_property": ["r²SCAN+rVV10 single point with electric field gradients (12 atoms, 108 k-points): 13 s on 4 vCPUs (Intel Xeon).", "r²SCAN+rVV10 single point (12 atoms, 108 k-points): 14 s on 16 vCPUs (Intel Xeon).", "Together these used 4.6 vCPU-minutes."]}}